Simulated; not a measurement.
{"formula": "Cs2TiPo3O12", "space_group": "R-3m", "property": "relaxed structure and formation energy", "method": {"name": "r²SCAN", "program": "our DFT code", "known_error": "On oxides and halides in our tests, it missed measured formation enthalpies by 0.07 eV per atom and volumes by 1% on average."}, "notes": ["A learned potential took the relaxation's first steps, and DFT finished it. No distortion of lower symmetry was looked for, except any that an order of spins or orbitals brings, so the crystal may be unstable against one.", "The values with spin–orbit coupling rest on a further run, with no atom moved. All the others leave it out. In our tests on six compounds, our DFT code and VASP differed by 0.01 eV per atom on average in the coupling's effect on the formation energy.", "The hull is built from a list of measured and predicted phases of these elements, in the same method. Most of those were relaxed by a learned potential and then loosely by DFT, which in a few left the potential's cell as it was.", "In our tests the cohesive energies of 22 transition metals missed by 0.4 eV per atom on average, and a compound carries its elements' errors in proportion.", "Without spin–orbit coupling, which lowers free atoms of Tl, Pb, Bi and Po, the cohesive energy is too high.", "The density takes Po's mass number as 209.", "A label such as O1 counts that element's sites, in the structure's order.", "Our list of phases has no other structure of this formula, so none was compared.", "Nearly all the compounds of Po from which the hull is built are copies of like elements' compounds, so a missing competing phase is likelier than usual.", "Polonium has no stable isotope, so this crystal is radioactive."], "caution": "Some of these results are doubtful; see the notes after them.", "values": {"formation_energy_eV_per_atom": -1.372, "energy_above_hull_meV_per_atom": 62, "cohesive_energy_eV_per_atom": 3.96, "band_gap_eV": 0.65, "gap_is_direct": false, "least_direct_gap_eV": 0.7, "density_g_per_cm3": 6.34, "volume_Å3_per_atom": 16.49, "magnetic_order": "none", "formation_energy_with_spin_orbit_eV_per_atom": -1.249, "band_gap_with_spin_orbit_eV": 0.69, "least_direct_gap_with_spin_orbit_eV": 0.74, "dimensions_of_bonding": 3, "is_polar": false, "nearest_neighbours_Å": {"Ti–O": 1.95, "Po–O": 1.99, "Cs–O": 3.2}, "neighbours": {"Cs": "9 O (3 at 3.20, 3 at 3.23 and 3 at 3.53 Å) [9 more O at 3.85 to 3.93 Å]", "Ti": "6 O at 1.95 Å [TiO₆ octahedron]", "Po": "6 O (2 at 1.99 and 4 at 2.07 Å) [PoO₆ octahedron, angles 86 to 94°]", "O1": "1 Ti at 1.95 Å, 1 Po at 1.99 Å (Ti–O–Po 140°) and 1 Cs at 3.23 Å", "O2": "2 Po at 2.07 Å (132° apart) and 2 Cs at 3.20 and 3.53 Å"}, "shortest_distances_of_other_pairs_Å": {"Ti–Po": 3.71, "Po–Po": 3.78}, "lowest_mixture_of_other_formulas": [{"formula": "PoO2", "space_group": "Pbca", "share_of_atoms": 0.5, "formation_energy_eV_per_atom": -1.09, "structure_is_by_analogy": true}, {"formula": "Cs2Ti2O5", "space_group": "C2/m", "share_of_atoms": 0.25, "formation_energy_eV_per_atom": -2.9, "structure_is_by_analogy": true}, {"formula": "Cs(O2)4", "space_group": "Immm", "share_of_atoms": 0.125, "formation_energy_eV_per_atom": -0.352, "structure_is_by_analogy": true}, {"formula": "CsO2", "space_group": "C2/c", "share_of_atoms": 0.125, "formation_energy_eV_per_atom": -0.957, "structure_is_from": "our own calculations"}], "energy_above_that_mixture_meV_per_atom": 62}, "structure": {"cell": {"a": 7.567, "c": 17.956}, "sites": [["Cs", "6c", 0, 0, 0.3683], ["Ti", "3a", 0, 0, 0], ["Po", "9d", 0.5, 0, 0.5], ["O", "18h", 0.1237, 0.8763, 0.9399], ["O", "18h", 0.1321, 0.8679, 0.1971]], "relaxed_in": "r²SCAN", "before_relaxation": {"source": "a guess, made by putting other elements into another crystal's structure, with its cell estimated from like compounds, by learned potentials and a fit to DFT's volumes", "space_group": "R-3m", "cell": {"a": 7.538, "c": 18.056}, "sites": [["Cs", "6c", 0, 0, 0.3679], ["Ti", "3a", 0, 0, 0], ["Po", "9d", 0.5, 0, 0.5], ["O", "18h", 0.1232, 0.8768, 0.9397], ["O", "18h", 0.1328, 0.8672, 0.1978]]}}, "notes_on_the_results": {"notes": ["With a gap as narrow as this crystal's, r²SCAN can put the wrong valley lowest, as it does in Ge.", "Through its 6 O, Ti shares corners with 6 Po. Through its 6 O, Po shares corners with 2 Ti and 4 Po (Po–O–Po 132°). That count leaves out Cs.", "The formation energy is relative to bcc Cs, ω-Ti (lower in r²SCAN than its usual form), simple cubic Po and O₂ molecules.", "The PoO₂ in the mixture lies 73 meV per atom below a measured form, which is in space group Fm-3m (COD 1534201).", "The relaxed crystal is itself among the listed phases, one built by analogy with a form of Cs₂TiTe₃O₁₂.", "No moments survive from a start with parallel spins.", "The band gap is indirect, from a point near k = (0.28, 0.03, 1.33) to Γ. The least direct gap lies at Γ. Here k is in the reciprocal axes of the conventional cell.", "Spin–orbit coupling changes the gap by at most a third, and on average narrows the direct gaps by under a third of the least one, so the bands are taken not to be inverted by it.", "Spin–orbit coupling narrows the gap in r²SCAN little, if at all. In our tests on such compounds of Pb, Bi or Po, that gap was typically 20 to 30% narrower than HSE06's, which may itself be too wide."]}, "run_times": {"relaxation_and_ground_state": ["The learned potential PET-MAD, first guess at the structure, which DFT may not use (18 atoms): 10 s on 4 vCPUs (AMD EPYC).", "Our DFT code, r²SCAN single point, 4 runs (18 atoms): from 16 s (50 k-points) to 65 s (3×3×3 k-mesh, spin-polarised) on 4 vCPUs (Intel Xeon), summing to 2.8 min.", "Our DFT code, r²SCAN relaxation (18 atoms, 4×4×4 k-mesh, 7 steps): 25 s on 16 vCPUs (Intel Xeon).", "Our DFT code, r²SCAN single point with band energies (18 atoms, 80 k-points, bands at 61 k-points): 8 s on 16 vCPUs (AMD EPYC).", "Our DFT code, r²SCAN single point with band energies (18 atoms, 80 k-points, bands at 15 k-points): 40 s on 4 vCPUs (Intel Xeon).", "Our DFT code, r²SCAN+SOC single point with band energies, 2 runs (18 atoms, 50 k-points): 23 s (bands at 10 k-points) and 2.6 min (with a search for the band edges over many further k-points) on 16 vCPUs (AMD EPYC).", "Together these used 71 vCPU-minutes."]}}